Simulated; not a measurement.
{"formula": "CuMg30VO32", "space_group": "Pmmm", "property": "Bader charges", "method": {"name": "r²SCAN+U (U = 1 eV on V), with Bader's analysis of the density", "program": "our DFT code", "known_error": "In our tests on over 100 crystals, our DFT code's and VASP's mean charges of an element differed by 0.01 e in the median, and by about 0.3 e at most, in perchlorates, where our DFT code's match a calculation with all the electrons."}, "notes": ["Sites are numbered by element in the order of the structure's list, and are given only where an element's atoms differ by 0.05 e or more.", "A Bader charge is not an oxidation state: in a salt it's usually smaller, and in an alloy it also counts how the atoms share the space.", "Our own script averages the atoms' charges, and gives any maximum of the density on a bond between two like atoms of a non-metal or metalloid to those atoms.", "The remaining notes are on the crystal's structure and ground state.", "r²SCAN binds monovalent Cu in oxides too weakly against divalent Cu and the metal, by about 0.1 eV for each Cu atom in our test against measurement. So it makes Cu₂O unstable against CuO and Cu, though the real one is stable.", "In our tests on oxides, the gap in r²SCAN with a U missed measured ones by 0.5 eV on average, and was about as often too wide as too narrow.", "r²SCAN+U can choose the wrong magnetic order, or give one to a crystal that really has none.", "With a U, an order of the d orbitals can distort a crystal far more than it really does."], "caution": "The crystal's structure or ground state is in some doubt; see the notes after the results.", "values": {"mean_charges_e": {"Cu": 0.67, "Mg": 1.74, "V": 1.87, "O": -1.71}, "charges_of_unlike_sites_e": {"O1": -1.69, "O2": -1.65, "O3": -1.74, "O4": -1.74, "O5": -1.69, "O6": -1.66, "O7": -1.74, "O8": -1.74, "O9": -1.58, "O10": -1.74, "O11": -1.74, "O12": -1.74, "O13": -1.74}, "mean_basin_volumes_Å3": {"Cu": 10.4, "Mg": 4.5, "V": 7.8, "O": 13.9}}, "structure": {"cell": {"a": 8.412, "b": 8.428, "c": 8.436}, "sites": [["Cu", "1a", 0, 0, 0], ["Mg", "1b", 0.5, 0, 0], ["Mg", "1d", 0.5, 0, 0.5], ["Mg", "1e", 0, 0.5, 0], ["Mg", "1f", 0.5, 0.5, 0], ["Mg", "1g", 0, 0.5, 0.5], ["Mg", "1h", 0.5, 0.5, 0.5], ["Mg", "4u", 0, 0.2502, 0.2461], ["Mg", "4v", 0.5, 0.25, 0.249], ["Mg", "4w", 0.2501, 0, 0.2447], ["Mg", "4x", 0.2498, 0.5, 0.2488], ["Mg", "4y", 0.2481, 0.2484, 0], ["Mg", "4z", 0.2503, 0.2518, 0.5], ["V", "1c", 0, 0, 0.5], ["O", "2i", 0.261, 0, 0], ["O", "2j", 0.2444, 0, 0.5], ["O", "2k", 0.2515, 0.5, 0], ["O", "2l", 0.2502, 0.5, 0.5], ["O", "2m", 0, 0.2608, 0], ["O", "2n", 0, 0.2501, 0.5], ["O", "2o", 0.5, 0.2512, 0], ["O", "2p", 0.5, 0.2489, 0.5], ["O", "2q", 0, 0, 0.2676], ["O", "2r", 0, 0.5, 0.2524], ["O", "2s", 0.5, 0, 0.2536], ["O", "2t", 0.5, 0.5, 0.2512], ["O", "8A", 0.2494, 0.249, 0.2505]], "relaxed_in": "r²SCAN+U (U = 1 eV on V)", "starting_structure": "a calculated one from the Materials Project"}, "ground_state": {"method": "r²SCAN+U", "program": "our DFT code", "energy_above_hull_meV_per_atom": 30, "magnetic_order": "ferromagnetic", "kind_of_order_is_decided_in_this_method": false}, "notes_on_the_results": {"notes": ["The remaining notes are on the crystal's structure and ground state.", "The crystal's structure is within 0.1 Å of space group P4/mmm.", "The crystal's relaxation began in space group P4/mmm with 64 atoms in the primitive cell, and didn't keep that symmetry.", "The magnetic order is undecided, since the lowest states are too close to rank with confidence. The spins lie 8.4 Å or more apart and hardly couple, so they would be paramagnetic at all but the lowest temperatures."]}, "run_times": {"this_property": ["Our DFT code, r²SCAN+U single point with Bader charges (64 atoms, 96 k-points, spin-polarised): 4.0 min on 16 vCPUs (Intel Xeon)."]}}